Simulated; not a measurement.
{"formula": "CuZn", "space_group": "Pm-3m", "property": "the elastic constants, and the bulk, shear and Young's moduli, in a hybrid", "method": {"name": "small strains in a hybrid, starting from the crystal as relaxed in HSEsol", "program": "dft", "run_in": "HSEsol", "as_run": ["The DFT code strained the relaxed crystal in HSEsol. Its stresses are corrected for a coarse k-mesh by runs of r²SCAN. r²SCAN has next to no gap there, so that correction is rough."], "in_general": "The crystal is strained slightly along each independent direction, in the hybrid that relaxed it and its own magnetic order. Each cell's atoms are relaxed on a coarse k-mesh, and r²SCAN's change of stress on a fine one corrects for that, except in a magnetic or correlated insulator, or where a strain nearly closes r²SCAN's gap. The moduli are Hill's means at 0 K. The DFT code relaxes the crystal and each strained cell's atoms, and gives the stresses. Our own scripts combine them and fit the constants."}, "caution": "Some of these results are doubtful; see the notes after them.", "structure": {"cell": {"a": 2.921}, "sites": [["Cu", "1a", 0, 0, 0], ["Zn", "1b", 0.5, 0.5, 0.5]], "relaxed_in": "HSEsol", "starting_structure": "a measured one from the Crystallography Open Database"}, "values": {"bulk_modulus_in_GPa": 128, "shear_modulus_in_GPa": 43, "Young's_modulus_in_GPa": 115}, "notes_on_the_results": {"notes": ["The DFT code strained the relaxed crystal in HSEsol. Its stresses are corrected for a coarse k-mesh by runs of r²SCAN. r²SCAN has next to no gap there, so that correction is rough.", "Elastic constants in GPa (atoms relaxed under strains of about 2%): C₁₁ = 141, C₁₂ = 121, C₄₄ = 100.", "A polycrystal, by Hill's mean: bulk modulus 128 GPa, shear modulus 42.6 GPa, Young's modulus 115 GPa, Poisson's ratio 0.35. The crystal is so anisotropic that the mean is only a rough guide, since Reuss's and Voigt's bounds put the shear modulus between 21.3 and 64.0 GPa.", "With 2,916 k-points on the coarse mesh in place of 2,048, the bulk and shear moduli are 128 and 44.7 GPa, and single strains' stiffnesses move by up to 20%.", "Held at the hybrid's lattice and not its own, and with its atoms relaxed, r²SCAN gives a bulk modulus of 134 GPa and a shear modulus of 39.8 GPa."], "on_the_method": {"caveats": ["With 2,916 k-points on the coarse mesh in place of 2,048, the bulk and shear moduli are 128 and 44.7 GPa, and single strains' stiffnesses move by up to 20%."]}}, "run_times": {"this_calculation": ["r²SCAN relaxation in a fixed cell for the elastic constants (2 atoms, 28×28×28 k-mesh, 1 step): 16 s on 4 vCPUs (AMD EPYC).", "r²SCAN relaxation in a fixed cell for the elastic constants, 2 runs (2 atoms, 28×28×28 k-mesh, 1 step): 10 to 20 s each on 16 vCPUs.", "HSEsol relaxation in a fixed cell for the elastic constants, 2 runs (2 atoms, 2,048 k-points, 1 step): 97 s to 2.0 min each on 16 vCPUs.", "r²SCAN single point for the elastic constants, 6 runs (2 atoms): from 6 s (2,916 k-points) to 42 s (28×28×28 k-mesh) on 4 vCPUs, summing to 1.9 min.", "HSEsol single point for the elastic constants, 2 runs (2 atoms, 2,916 k-points): 2.4 to 3.0 min each on 16 vCPUs (AMD EPYC).", "Together these used 2.7 vCPU-hours."]}}